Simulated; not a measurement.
{"formula": "C27H27NO4", "space_group": "P1", "property": "Bader charges", "method": {"name": "r²SCAN+rVV10, with Bader's analysis of the density", "program": "our DFT code", "known_error": "In our tests on over 100 crystals, our DFT code's and VASP's mean charges of an element differed by 0.01 e in the median, and by about 0.3 e at most, in perchlorates, where our DFT code's match a calculation with all the electrons."}, "notes": ["Sites are numbered by element in the order of the structure's list, and are given only where an element's atoms differ by 0.05 e or more.", "A Bader charge is not an oxidation state: in a salt it's usually smaller, and in an alloy it also counts how the atoms share the space.", "Our own script averages the atoms' charges, and gives any maximum of the density on a bond between two like atoms of a non-metal or metalloid to those atoms.", "The remaining notes are on the crystal's structure and ground state.", "In a crystal of molecules, the gap in r²SCAN+rVV10 was typically 35 to 45% narrower than by G₀W₀ in our tests."], "values": {"mean_charges_e": {"C": 0.14, "H": 0.08, "O": -1.2, "N": -1.28}, "charges_of_unlike_sites_e": {"C1": -0.06, "C2": 0.55, "C3": -0.05, "C4": 1.56, "C5": -0.03, "C6": -0.04, "C7": 0.36, "C8": 0.43, "C9": -0.04, "C10": -0.03, "C11": -0.05, "C12": -0.05, "C13": -0.05, "C14": -0.05, "C15": -0.04, "C16": -0.04, "C17": -0.04, "C18": -0.05, "C19": -0.03, "C20": -0.02, "C21": -0.01, "C22": -0.05, "C23": -0.02, "C24": 0.05, "C25": 1.61, "C26": 0.05, "C27": -0.05, "H1": 0.07, "H2": 0.03, "H3": 0.06, "H4": 0.07, "H5": 0.03, "H6": 0.04, "H7": 0.45, "H8": 0.03, "H9": 0.11, "H10": 0.04, "H11": 0.04, "H12": 0.08, "H13": 0.04, "H14": 0.04, "H15": 0.03, "H16": 0.07, "H17": 0.05, "H18": 0.04, "H19": 0.03, "H20": 0.03, "H21": 0.03, "H22": 0.02, "H23": 0.05, "H24": 0.02, "H25": 0.62, "H26": 0.06, "H27": 0.07, "O1": -1.14, "O2": -1.23, "O3": -1.17, "O4": -1.25}, "mean_basin_volumes_Å3": {"C": 9.7, "H": 6.0, "O": 15.5, "N": 12.2}}, "structure": {"cell": {"a": 6.135, "b": 8.052, "c": 11.714, "alpha": 71.85, "beta": 83.71, "gamma": 68.13}, "sites": [["C", "1a", 0, 0, 0], ["C", "1a", 0.008, 0.054, 0.7773], ["C", "1a", 0.0475, 0.4219, 0.515], ["C", "1a", 0.0727, 0.4816, 0.9279], ["C", "1a", 0.057, 0.8841, 0.6221], ["C", "1a", 0.1047, 0.9461, 0.1118], ["C", "1a", 0.1355, 0.3397, 0.763], ["C", "1a", 0.1386, 0.4483, 0.057], ["C", "1a", 0.1324, 0.9632, 0.8998], ["C", "1a", 0.152, 0.9694, 0.6797], ["C", "1a", 0.1723, 0.8165, 0.5279], ["C", "1a", 0.3433, 0.8386, 0.127], ["C", "1a", 0.3702, 0.8528, 0.9172], ["C", "1a", 0.3703, 0.9826, 0.6401], ["C", "1a", 0.3874, 0.8325, 0.4886], ["C", "1a", 0.4732, 0.7891, 0.0303], ["C", "1a", 0.4854, 0.9161, 0.5454], ["C", "1a", 0.6677, 0.3903, 0.4277], ["C", "1a", 0.7103, 0.3325, 0.5504], ["C", "1a", 0.7132, 0.3826, 0.7905], ["C", "1a", 0.7365, 0.0128, 0.2426], ["C", "1a", 0.8127, 0.4685, 0.3476], ["C", "1a", 0.9003, 0.3475, 0.597], ["C", "1a", 0.9409, 0.2793, 0.7334], ["C", "1a", 0.937, 0.2417, 0.1462], ["C", "1a", 0.9703, 0.0378, 0.2064], ["C", "1a", 1.0033, 0.4833, 0.3919], ["H", "1a", 0.0152, 0.5617, 0.0892], ["H", "1a", 0.1196, 0.5423, 0.3304], ["H", "1a", 0.0847, 0.9879, 0.2847], ["H", "1a", 0.0967, 0.4864, 0.7119], ["H", "1a", 0.0916, 0.7519, 0.485], ["H", "1a", 0.2006, 0.4323, 0.5457], ["H", "1a", 0.2558, 0.2075, 0.9442], ["H", "1a", 0.3077, 0.2584, 0.7361], ["H", "1a", 0.3165, 0.4469, 0.0607], ["H", "1a", 0.4267, 0.7981, 0.2134], ["H", "1a", 0.4559, 0.044, 0.6825], ["H", "1a", 0.4784, 0.8138, 0.8438], ["H", "1a", 0.4794, 0.7784, 0.416], ["H", "1a", 0.5204, 0.3745, 0.3945], ["H", "1a", 0.5687, 0.3439, 0.777], ["H", "1a", 0.657, 0.702, 0.0408], ["H", "1a", 0.5973, 0.2704, 0.6114], ["H", "1a", 0.6525, 0.931, 0.5155], ["H", "1a", 0.6235, 0.0579, 0.1648], ["H", "1a", 0.6673, 0.533, 0.7479], ["H", "1a", 0.6422, 0.0949, 0.303], ["H", "1a", 0.7333, 0.3565, 0.8864], ["H", "1a", 0.7764, 0.5164, 0.2521], ["H", "1a", 0.7665, 0.8655, 0.2884], ["H", "1a", 0.8267, 0.8924, 0.8293], ["H", "1a", 0.8144, 0.0827, 0.9881], ["H", "1a", 0.8896, 0.8711, 0.6511], ["O", "1a", 0.144, 0.2689, 0.1347], ["O", "1a", 0.7548, 0.3641, 0.1042], ["O", "1a", 0.789, 0.0268, 0.7928], ["O", "1a", 0.9552, 0.6389, 0.866], ["N", "1a", 0.1572, 0.3305, 0.8875]], "relaxed_in": "r²SCAN+rVV10", "starting_structure": "a measured one from the Crystallography Open Database"}, "ground_state": {"method": "r²SCAN+rVV10", "program": "our DFT code", "energy_above_hull_meV_per_atom": 172, "magnetic_order": "none"}, "notes_on_the_results": {"notes": ["The basins leave out 2% of the cell, where the density is under 0.001 electrons per bohr³.", "The remaining notes are on the crystal's structure and ground state.", "Its volume ends 7% smaller than in the measured structure from which it began. The calculation leaves out thermal and zero-point expansion."]}, "run_times": {"this_property": ["Our DFT code, r²SCAN+rVV10 single point with Bader charges (59 atoms, 90 k-points): 33 s on 16 vCPUs (AMD EPYC)."]}}